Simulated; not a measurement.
{"formula": "V5Fe", "space_group": "Cmmm", "property": "optical response and colour of a metal", "method": {"name": "r²SCAN", "program": "dft", "known_error": "In our tests on 21 metals, its reflectance near 633 nm missed the measured one by 4 percentage points in the median, but by 19 to 28 in copper, TiN and AuAl₂, and in an earlier test by 38 in VN."}, "notes": ["The spectrum is that of independent particles, without local fields or spin–orbit coupling. The free electrons' damping isn't calculated, but taken as 0.1 eV. The transitions between bands are smeared by 0.1 eV, and their lifetimes, which would smooth peaks and dips, are left out.", "A reflectance is a flat surface's at normal incidence, and the colour is that of its mirror reflection in daylight. They and ε are means over polarisations. The film is free-standing and has that mean ε, and the sunlight is AM1.5G. The sphere is far smaller than the wavelength, and a value for a range is a mean over photon energy. The dip is the lowest clear local minimum from 390 to 750 nm, and its place is only rough.", "These are the figures of the magnetic order that is given, and can change much with that order. The plasma energy and colour can be far off if the moments are false.", "The lowest plasmon is taken as the first energy at which ε₁ rises through zero with an ε₂ under 2, or under 5 if that zero is sharp. The strongest peak of energy loss can lie far higher. Over 8 eV ε₁ often grazes zero, so the plasmon can be many eV wide, and another zero could have counted. Its energy hasn't been tested against measurement.", "The remaining notes are on the crystal's structure and ground state.", "r²SCAN puts the magnetic metals Cr, Fe and Co too low in energy beside many of their compounds, so one that has been made can seem unstable, most of all where that element is among its competing phases.", "r²SCAN can give a metal moments that are too large, or that the real one lacks, and can choose the wrong order."], "values": {"unscreened_plasma_energy_of_free_electrons_eV": 5.23, "least_unscreened_plasma_energy_over_polarisations_eV": 4.27, "polarisation_of_plasmon_and_onset": "along a", "lowest_plasmon_eV": 10.46, "interband_onset_eV": null, "reflectance_percent": {"450 nm": 55, "550 nm": 63, "633 nm": 66, "650 nm": 66}, "permittivity_at_633_nm": {"ε1": -6.7, "ε2": 35}, "dip_in_reflectance": {"wavelength_nm": 410, "reflectance_percent": 54}, "interband_ε2": {"0.5 eV": 83, "0.75 eV": 48, "1 eV": 43, "1.25 eV": 44, "1.5 eV": 42, "2 eV": 33, "3 eV": 21, "5 eV": 9.8}, "plasmonic_quality_−ε1/ε2_at_633_nm": 0.19, "colour_CIELAB": {"L*": 83, "a*": 0, "b*": 7, "C*": 7}, "sunlight_absorbed_by_an_opaque_piece_percent": 35, "daylight_through_a_10_nm_film_percent": 14, "width_of_hyperbolic_range_eV": 0.0, "absorption_of_a_small_sphere_in_water_um2_per_um3": {"400 to 700 nm": 11, "700 to 1350 nm": 3.3}, "mean_interband_ε2_from_800_to_2500_nm": 48}, "structure": {"cell": {"a": 4.159, "b": 8.862, "c": 4.116}, "sites": [["V", "2a", 0, 0, 0], ["V", "4i", 0, 0.3356, 0], ["V", "4j", 0, 0.1622, 0.5], ["Fe", "2c", 0.5, 0, 0.5]], "relaxed_in": "r²SCAN", "starting_structure": "a calculated one from the Open Quantum Materials Database"}, "ground_state": {"method": "r²SCAN", "program": "dft", "energy_above_hull_meV_per_atom": 9, "magnetic_order": "ferrimagnetic"}, "notes_on_the_results": {"notes": ["The free electrons' plasma energy is 5.23 eV (5.7 along a, 4.3 along b and 5.7 along c). The plasmon is given for light polarised along a, where the crystal conducts best. That polarisation's ε₁ first rises through zero at 1.34 eV, but with an ε₂ of 42 that is too damped to count as a plasmon. The lowest zero that is sharp, or has little loss, is the plasmon at 10.46 eV.", "Up to 8 eV, the mean ε₂ of the transitions between bands has a local peak of 5.4 at 7.4 eV. For light polarised along a, the ε₂ of the transitions between bands is already over 1 at 0.3 eV, the lowest energy that is looked at, so no onset is given. A clear window, in which it stays under 1 just above the plasmon, is looked for only where the plasmon lies under 5 eV.", "At 633 nm, depending on the polarisation, it reflects 64% along a, 66% along b and 67% along c, a contrast of 3 points.", "The absorption of a small sphere of it in water has no strong, clear peak between 0.5 and 5 eV, but rises to 32 μm² per μm³ by 5 eV. The sphere's plasmon needs ε₁ near −3.5 and a small ε₂.", "From 1.36 eV to 1.67 eV, ε₁ is negative for one polarisation and positive for another, and that is the widest of several such stretches. But to count as hyperbolic it has to be larger in size than ε₂ in both, and no such range is 0.05 eV wide. Within that stretch it comes nearest at 1.60 eV, where ε is −0.11 + 40i along a, −4.7 + 43i along b and 0.63 + 41i along c."]}, "run_times": {"this_property": ["r²SCAN single point with independent-particle optics (6 atoms, 1,152 k-points, 55 empty bands, spin-polarised): 31 min on 4 vCPUs (AMD EPYC)."]}}